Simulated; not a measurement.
{"material": "amorphous TaYO₄ on Si", "family": "amorphous insulators on silicon, germanium and other cubic channels", "design": {"channel": "Si", "host": "Y", "guest": "Ta", "share": 0.5, "nitrogen": 0}, "what": "one periodic stack of amorphous TaYO₄ and Si(001), with two interfaces", "formula": "Ta18Y18O88Si88", "method": "A stack is periodic, with two abrupt interfaces on Si(001), and has no native oxide, interlayer, hydrogen or fixed charge. The insulator has just enough extra anions to take the electrons of the faces' cut bonds. The insulator was melted and quenched between the faces by the learned potential PET-MAD, with every mass set to 25 u, under restraints that keep the channel whole, its back bonds free of anions, the anions apart and the film unpolarised. Then r²SCAN relaxed it for up to about eight steps at one k-point, with the channel's inner planes held, and lined up the two sides by the potentials at their atoms. The insulator's edges are medians over 6 cells of the glass alone, which PET-MAD quenched and r²SCAN relaxed. They are from PBE0 with 1/ε∞ of exact exchange, in one snapshot of PET-MAD's zero-point and 300 K vibrations. The channel's edges are HSE06's at r²SCAN's lattice, with the valence edge raised as spin–orbit coupling raises r²SCAN's. The code is our DFT code, but for the channel's lattice and spin–orbit shift and the glass's ε∞, which are VASP's.", "check_against_measurements": {"summary": "This method failed its check, against internal photoemission from one group on 12 channels and photoemission from seven groups on silicon. Between channels, a change in the insulator's conduction edge over the channel's valence edge was 0.68 eV off (root mean square), where 0.5 was allowed and predicting no change gives 0.70. A change of insulator was 0.69 eV off for electrons, against 0.64, and 0.87 for holes, against 0.92. Without silica, both were about twice as far off as predicting no change. Against internal photoemission, the conduction edges of insulators other than silica lay 0.5 eV too low on silicon, on average, and 0.5 eV too high on germanium. Barriers for holes were 0.7 eV too high on average, and Al₂O₃'s and HfO₂'s on silicon 0.9 to 2.3 eV too high. Nine of the alloy channels weren't compared, SiGe among them. The channel's gap, which the barrier for electrons subtracts, is unchecked, as are the density, the permittivity and the bonds.", "properties": {}}, "caveats": ["The potential feels no long-range field, and it sets where the ions near the interface end up, and so the interface's dipole. Melting eight pairs again in r²SCAN moved their mean barriers by up to 0.7 eV, and the standard errors leave that out.", "A stack has a gap if r²SCAN gives it over 0.3 eV at its one k-point. The others are averaged in, and the mean is unsound if they are the majority.", "By our own rule, a cell is partly crystallised if its cations' strongest Bragg peak is over half a perfect crystal's. Glassy ones have 0.15 to 0.4 of it, and some lie between.", "The hybrid's gaps of these glasses can miss those of real films by about 2 eV either way. Silica's is 9.9 eV against a measured 8.9 (Afanas'ev and Stesmans, 2000)."], "against_photoemission": "This very pair wasn't compared. In the check's Ta₂O₅ on Si, the barrier for holes is 0.53 eV above one group's measured value. In the check's Y₂O₃ on Si, the insulator's conduction edge over the channel's valence edge is 0.13 eV below the median of 2 series of measurements (whose values span 0.4 eV), and the barrier for holes is 0.14 eV below the median of 2 series of measurements (whose values span 0.8 eV). This design may miss by another amount.", "this_stack": {"electron_barrier_ev": 0.606, "hole_barrier_ev": 4.201, "r2scan_gap_at_one_k_point_ev": 0.638}, "mean_of_all_stacks": {"electron_barrier_ev": 1.166, "hole_barrier_ev": 3.645, "percent_with_a_gap": 100.0}, "partly_crystallised": false, "strongest_bragg_peak_of_the_cations": 0.226, "mean_atom_of_the_channel_faces": {"bonds_to_insulator_anions": 2.0, "bonds_to_insulator_cations": 0.0, "bonds_along_the_face": 0.0, "share_with_under_four_bonds": 0.0}, "largest_force_left_ev_angstrom": 0.163, "quench_ps": 13.8, "structure_from_learned_potential": {"lattice_angstrom": [[10.88, 0.0, 0.0], [0.0, 10.88, 0.0], [0.0, 0.0, 31.45]], "sites_fractional": [["Si", 0.0251, 0.0048, 0.4377], ["Si", 0.2166, 0.2272, 0.4319], ["Si", 0.9838, 0.4743, 0.433], ["Si", 0.2824, 0.7679, 0.432], ["Si", 0.4776, 0.9842, 0.4309], ["Si", 0.7695, 0.276, 0.4321], ["Si", 0.5162, 0.5225, 0.431], ["Si", 0.7218, 0.7318, 0.4356], ["Si", 0.1172, 0.369, 0.3869], ["Si", 0.3692, 0.1273, 0.3897], ["Si", 0.1295, 0.8713, 0.3908], ["Si", 0.3797, 0.6271, 0.3864], ["Si", 0.6254, 0.3784, 0.389], ["Si", 0.8769, 0.1185, 0.3941], ["Si", 0.6227, 0.874, 0.3896], ["Si", 0.8741, 0.6263, 0.3933], ["Si", 0.9941, 0.2423, 0.3457], ["Si", 0.2487, 0.9993, 0.346], ["Si", 0.9992, 0.7486, 0.3481], ["Si", 0.2484, 0.4983, 0.3464], ["Si", 0.4991, 0.2506, 0.347], ["Si", 0.7508, 0.0001, 0.348], ["Si", 0.5017, 0.7529, 0.3443], ["Si", 0.7524, 0.5034, 0.3465], ["Si", 0.125, 0.125, 0.3027], ["Si", 0.375, 0.375, 0.3027], ["Si", 0.125, 0.625, 0.3027], ["Si", 0.375, 0.875, 0.3027], ["Si", 0.625, 0.125, 0.3027], ["Si", 0.875, 0.375, 0.3027], ["Si", 0.625, 0.625, 0.3027], ["Si", 0.875, 0.875, 0.3027], ["Si", 0.0, 0.0, 0.2594], ["Si", 0.25, 0.25, 0.2594], ["Si", 0.0, 0.5, 0.2594], ["Si", 0.25, 0.75, 0.2594], ["Si", 0.5, 0.0, 0.2594], ["Si", 0.75, 0.25, 0.2594], ["Si", 0.5, 0.5, 0.2594], ["Si", 0.75, 0.75, 0.2594], ["Si", 0.125, 0.375, 0.2162], ["Si", 0.375, 0.125, 0.2162], ["Si", 0.125, 0.875, 0.2162], ["Si", 0.375, 0.625, 0.2162], ["Si", 0.625, 0.375, 0.2162], ["Si", 0.875, 0.125, 0.2162], ["Si", 0.625, 0.875, 0.2162], ["Si", 0.875, 0.625, 0.2162], ["Si", 0.0, 0.25, 0.173], ["Si", 0.25, 0.0, 0.173], ["Si", 0.0, 0.75, 0.173], ["Si", 0.25, 0.5, 0.173], ["Si", 0.5, 0.25, 0.173], ["Si", 0.75, 0.0, 0.173], ["Si", 0.5, 0.75, 0.173], ["Si", 0.75, 0.5, 0.173], ["Si", 0.125, 0.125, 0.1297], ["Si", 0.375, 0.375, 0.1297], ["Si", 0.125, 0.625, 0.1297], ["Si", 0.375, 0.875, 0.1297], ["Si", 0.625, 0.125, 0.1297], ["Si", 0.875, 0.375, 0.1297], ["Si", 0.625, 0.625, 0.1297], ["Si", 0.875, 0.875, 0.1297], ["Si", 0.0008, 0.0033, 0.0856], ["Si", 0.2465, 0.2507, 0.0864], ["Si", 0.9993, 0.503, 0.0868], ["Si", 0.2508, 0.7492, 0.0848], ["Si", 0.4996, 0.0021, 0.0852], ["Si", 0.7462, 0.2502, 0.0847], ["Si", 0.5008, 0.502, 0.0848], ["Si", 0.7473, 0.7492, 0.0863], ["Si", 0.1229, 0.3785, 0.0438], ["Si", 0.3715, 0.1295, 0.0423], ["Si", 0.1262, 0.8779, 0.0419], ["Si", 0.3766, 0.6255, 0.0396], ["Si", 0.6213, 0.3761, 0.0398], ["Si", 0.8757, 0.1275, 0.0415], ["Si", 0.6265, 0.8751, 0.0421], ["Si", 0.8711, 0.6231, 0.0434], ["Si", 0.9803, 0.2769, 0.9996], ["Si", 0.268, 0.9868, 0.9982], ["Si", 0.9783, 0.7688, 0.0026], ["Si", 0.2635, 0.4807, 0.9985], ["Si", 0.4692, 0.2738, 0.9974], ["Si", 0.7749, 0.9765, 0.9997], ["Si", 0.4856, 0.7712, 0.9969], ["Si", 0.7678, 0.4832, 0.9972], ["Y", 0.1755, 0.2698, 0.6627], ["O", 0.3239, 0.3787, 0.5535], ["O", 0.5672, 0.8899, 0.78], ["O", 0.8779, 0.8717, 0.9885], ["O", 0.0823, 0.3074, 0.5614], ["Y", 0.1556, 0.8539, 0.749], ["O", 0.2061, 0.4159, 0.7115], ["Y", 0.3802, 0.8882, 0.9136], ["O", 0.7287, 0.8473, 0.5897], ["O", 0.072, 0.4458, 0.6404], ["Y", 0.8781, 0.6895, 0.8155], ["Ta", 0.0504, 0.9618, 0.6066], ["O", 0.2608, 0.0118, 0.7664], ["O", 0.316, 0.4709, 0.8051], ["O", 0.9912, 0.9365, 0.4819], ["O", 0.876, 0.3744, 0.4459], ["Ta", 0.4411, 0.1081, 0.6622], ["O", 0.5313, 0.0514, 0.4732], ["O", 0.7725, 0.7772, 0.7491], ["O", 0.9058, 0.0406, 0.5906], ["O", 0.5705, 0.1834, 0.6324], ["O", 0.2019, 0.5338, 0.9551], ["O", 0.3918, 0.96, 0.6329], ["O", 0.0204, 0.249, 0.7065], ["O", 0.3772, 0.8801, 0.9866], ["O", 0.452, 0.1619, 0.7968], ["O", 0.7202, 0.7712, 0.8534], ["Y", 0.2548, 0.4934, 0.4967], ["Y", 0.1556, 0.1742, 0.906], ["Ta", 0.874, 0.3788, 0.873], ["O", 0.5694, 0.7311, 0.692], ["O", 0.9962, 0.7024, 0.8696], ["O", 0.7876, 0.5193, 0.8521], ["Ta", 0.2929, 0.1203, 0.8085], ["O", 0.786, 0.2984, 0.9117], ["O", 0.2416, 0.7062, 0.4772], ["Ta", 0.0522, 0.4657, 0.5813], ["O", 0.97, 0.8367, 0.6455], ["O", 0.528, 0.9945, 0.8821], ["Y", 0.2203, 0.1795, 0.5365], ["O", 0.0498, 0.3105, 0.861], ["Ta", 0.4464, 0.3092, 0.5845], ["O", 0.6218, 0.6224, 0.4449], ["Y", 0.6333, 0.6264, 0.9009], ["O", 0.0665, 0.5115, 0.4726], ["Ta", 0.6295, 0.8621, 0.7223], ["O", 0.1535, 0.5849, 0.5544], ["O", 0.9653, 0.8057, 0.56], ["O", 0.9728, 0.4845, 0.9111], ["Ta", 0.8976, 0.7848, 0.7016], ["O", 0.5313, 0.395, 0.7943], ["Y", 0.3752, 0.3614, 0.7442], ["O", 0.7229, 0.0193, 0.9551], ["Y", 0.098, 0.8741, 0.8605], ["O", 0.896, 0.5243, 0.5756], ["O", 0.0103, 0.7017, 0.7389], ["Y", 0.0206, 0.4783, 0.7167], ["O", 0.3012, 0.279, 0.8615], ["O", 0.3317, 0.2016, 0.6175], ["O", 0.0293, 0.7146, 0.9578], ["O", 0.1884, 0.8085, 0.6032], ["Ta", 0.5202, 0.5626, 0.6628], ["O", 0.9395, 0.8959, 0.8125], ["O", 0.7577, 0.7973, 0.4792], ["O", 0.0494, 0.2278, 0.9578], ["Y", 0.3208, 0.655, 0.8416], ["Ta", 0.7178, 0.3229, 0.6898], ["O", 0.5766, 0.2689, 0.8613], ["Ta", 0.1523, 0.4008, 0.8224], ["O", 0.1472, 0.9939, 0.5552], ["O", 0.8754, 0.3805, 0.9887], ["O", 0.5396, 0.0018, 0.698], ["O", 0.7605, 0.9089, 0.6836], ["O", 0.1977, 0.7789, 0.809], ["Ta", 0.6034, 0.8927, 0.8397], ["O", 0.5128, 0.2103, 0.9543], ["O", 0.211, 0.2625, 0.7857], ["Y", 0.7289, 0.0248, 0.6218], ["O", 0.7225, 0.0339, 0.8379], ["Ta", 0.0899, 0.6085, 0.9144], ["O", 0.2394, 0.0234, 0.9481], ["O", 0.1802, 0.5246, 0.8664], ["O", 0.8251, 0.3913, 0.7265], ["O", 0.2517, 0.2886, 0.4774], ["Y", 0.6511, 0.2267, 0.7939], ["Ta", 0.8984, 0.0687, 0.8227], ["O", 0.7855, 0.1004, 0.7592], ["O", 0.8351, 0.2497, 0.8285], ["O", 0.363, 0.3751, 0.9836], ["O", 0.5923, 0.3152, 0.5513], ["O", 0.4496, 0.5226, 0.7113], ["Ta", 0.5892, 0.1642, 0.5165], ["O", 0.4367, 0.4779, 0.4704], ["Ta", 0.3187, 0.8055, 0.6404], ["O", 0.2307, 0.7531, 0.8974], ["O", 0.7146, 0.5447, 0.9544], ["O", 0.117, 0.0704, 0.6441], ["O", 0.0346, 0.4808, 0.7901], ["O", 0.9905, 0.9518, 0.7174], ["Y", 0.8521, 0.7031, 0.6051], ["O", 0.2638, 0.7899, 0.6946], ["O", 0.6718, 0.4709, 0.6592], ["O", 0.0093, 0.1201, 0.7794], ["Y", 0.825, 0.9156, 0.527], ["O", 0.5879, 0.2762, 0.7226], ["O", 0.8627, 0.6399, 0.674], ["Y", 0.6489, 0.1464, 0.9125], ["O", 0.6866, 0.0655, 0.549], ["O", 0.3764, 0.8803, 0.4462], ["Ta", 0.4508, 0.3735, 0.8468], ["O", 0.3447, 0.1962, 0.7], ["O", 0.4732, 0.5207, 0.8762], ["Ta", 0.9279, 0.1139, 0.7243], ["O", 0.4258, 0.1564, 0.5426], ["O", 0.5195, 0.7451, 0.9465], ["O", 0.8043, 0.1729, 0.6751], ["O", 0.4549, 0.4342, 0.6276], ["O", 0.0006, 0.0632, 0.8709], ["O", 0.7021, 0.2302, 0.4756], ["O", 0.1268, 0.1141, 0.4506], ["Y", 0.1357, 0.7913, 0.5297], ["O", 0.424, 0.6765, 0.6265], ["O", 0.2535, 0.0251, 0.8592], ["O", 0.4763, 0.777, 0.8577]]}, "structure_after_r2scan": {"lattice_angstrom": [[10.88, 0.0, 0.0], [0.0, 10.88, 0.0], [0.0, 0.0, 31.45]], "sites_fractional": [["Si", 0.026, 0.0186, 0.4349], ["Si", 0.2268, 0.2295, 0.4254], ["Si", 0.9842, 0.4697, 0.4336], ["Si", 0.2827, 0.7676, 0.4302], ["Si", 0.478, 0.9803, 0.4303], ["Si", 0.7711, 0.2732, 0.4328], ["Si", 0.522, 0.5245, 0.4329], ["Si", 0.7288, 0.7307, 0.435], ["Si", 0.1171, 0.3716, 0.3854], ["Si", 0.3757, 0.1232, 0.3873], ["Si", 0.1274, 0.8725, 0.3915], ["Si", 0.3827, 0.625, 0.387], ["Si", 0.6264, 0.3775, 0.3908], ["Si", 0.8779, 0.1236, 0.3923], ["Si", 0.6263, 0.8731, 0.3904], ["Si", 0.8773, 0.6236, 0.3937], ["Si", 0.9948, 0.2445, 0.3443], ["Si", 0.2482, 0.9973, 0.3454], ["Si", 0.9992, 0.7481, 0.348], ["Si", 0.2501, 0.5, 0.3459], ["Si", 0.5026, 0.2523, 0.3464], ["Si", 0.7511, 0.0004, 0.3475], ["Si", 0.503, 0.7531, 0.3445], ["Si", 0.7525, 0.5023, 0.347], ["Si", 0.125, 0.125, 0.3027], ["Si", 0.375, 0.375, 0.3027], ["Si", 0.125, 0.625, 0.3027], ["Si", 0.375, 0.875, 0.3027], ["Si", 0.625, 0.125, 0.3027], ["Si", 0.875, 0.375, 0.3027], ["Si", 0.625, 0.625, 0.3027], ["Si", 0.875, 0.875, 0.3027], ["Si", 0.0, 0.0, 0.2594], ["Si", 0.25, 0.25, 0.2594], ["Si", 0.0, 0.5, 0.2594], ["Si", 0.25, 0.75, 0.2594], ["Si", 0.5, 0.0, 0.2594], ["Si", 0.75, 0.25, 0.2594], ["Si", 0.5, 0.5, 0.2594], ["Si", 0.75, 0.75, 0.2594], ["Si", 0.125, 0.375, 0.2162], ["Si", 0.375, 0.125, 0.2162], ["Si", 0.125, 0.875, 0.2162], ["Si", 0.375, 0.625, 0.2162], ["Si", 0.625, 0.375, 0.2162], ["Si", 0.875, 0.125, 0.2162], ["Si", 0.625, 0.875, 0.2162], ["Si", 0.875, 0.625, 0.2162], ["Si", 0.0, 0.25, 0.173], ["Si", 0.25, 0.0, 0.173], ["Si", 0.0, 0.75, 0.173], ["Si", 0.25, 0.5, 0.173], ["Si", 0.5, 0.25, 0.173], ["Si", 0.75, 0.0, 0.173], ["Si", 0.5, 0.75, 0.173], ["Si", 0.75, 0.5, 0.173], ["Si", 0.125, 0.125, 0.1297], ["Si", 0.375, 0.375, 0.1297], ["Si", 0.125, 0.625, 0.1297], ["Si", 0.375, 0.875, 0.1297], ["Si", 0.625, 0.125, 0.1297], ["Si", 0.875, 0.375, 0.1297], ["Si", 0.625, 0.625, 0.1297], ["Si", 0.875, 0.875, 0.1297], ["Si", 0.001, 0.0026, 0.0866], ["Si", 0.2463, 0.2516, 0.0869], ["Si", 0.0003, 0.5023, 0.0875], ["Si", 0.2505, 0.7496, 0.0855], ["Si", 0.4994, 0.0017, 0.0855], ["Si", 0.747, 0.2494, 0.0857], ["Si", 0.5001, 0.502, 0.0855], ["Si", 0.7465, 0.7501, 0.0868], ["Si", 0.1233, 0.3792, 0.044], ["Si", 0.3712, 0.1303, 0.0432], ["Si", 0.1249, 0.8769, 0.0428], ["Si", 0.3747, 0.6255, 0.0405], ["Si", 0.6208, 0.3747, 0.0417], ["Si", 0.8774, 0.127, 0.0431], ["Si", 0.6264, 0.8761, 0.0419], ["Si", 0.8716, 0.6229, 0.0451], ["Si", 0.9808, 0.2758, 0.0014], ["Si", 0.2661, 0.9875, 0.0005], ["Si", 0.977, 0.7672, 0.0043], ["Si", 0.2631, 0.4818, 0.9992], ["Si", 0.4692, 0.2753, 0.9993], ["Si", 0.7779, 0.9782, 0.0015], ["Si", 0.4817, 0.7717, 0.9988], ["Si", 0.7692, 0.4807, 0.0013], ["Y", 0.1955, 0.2427, 0.6635], ["O", 0.2947, 0.361, 0.5537], ["O", 0.6095, 0.8565, 0.7825], ["O", 0.8773, 0.8699, 0.9896], ["O", 0.0683, 0.2849, 0.5443], ["Y", 0.1773, 0.828, 0.7428], ["O", 0.2086, 0.4017, 0.7082], ["Y", 0.3723, 0.8894, 0.9156], ["O", 0.7527, 0.8308, 0.5878], ["O", 0.093, 0.3926, 0.6307], ["Y", 0.846, 0.7071, 0.8223], ["Ta", 0.0711, 0.9498, 0.602], ["O", 0.2693, 0.9912, 0.7652], ["O", 0.3227, 0.4745, 0.8048], ["O", 0.9794, 0.9711, 0.4804], ["O", 0.8758, 0.3718, 0.4481], ["Ta", 0.4864, 0.1128, 0.6742], ["O", 0.5284, 0.0434, 0.4744], ["O", 0.8095, 0.7499, 0.7473], ["O", 0.9247, 0.03, 0.5896], ["O", 0.6223, 0.1718, 0.6411], ["O", 0.2028, 0.5332, 0.9546], ["O", 0.4326, 0.9786, 0.6371], ["O", 0.0433, 0.2239, 0.7094], ["O", 0.3747, 0.881, 0.9883], ["O", 0.4855, 0.0736, 0.8081], ["O", 0.698, 0.7827, 0.8627], ["Y", 0.2614, 0.4871, 0.4918], ["Y", 0.155, 0.1738, 0.9084], ["Ta", 0.8748, 0.3826, 0.8731], ["O", 0.5942, 0.7, 0.6972], ["O", 0.9882, 0.7028, 0.8705], ["O", 0.784, 0.5226, 0.8535], ["Ta", 0.3146, 0.0892, 0.808], ["O", 0.7869, 0.3049, 0.912], ["O", 0.2463, 0.6992, 0.4753], ["Ta", 0.071, 0.4334, 0.5733], ["O", 0.9942, 0.8211, 0.6417], ["O", 0.5304, 0.9924, 0.8917], ["Y", 0.2126, 0.1661, 0.5214], ["O", 0.0515, 0.3079, 0.8619], ["Ta", 0.4375, 0.3089, 0.5798], ["O", 0.6268, 0.625, 0.4462], ["Y", 0.6332, 0.6273, 0.9075], ["O", 0.0677, 0.5041, 0.4738], ["Ta", 0.6572, 0.835, 0.7242], ["O", 0.1691, 0.5707, 0.5534], ["O", 0.9921, 0.803, 0.5569], ["O", 0.9733, 0.4844, 0.911], ["Ta", 0.921, 0.7605, 0.6955], ["O", 0.5191, 0.3566, 0.7917], ["Y", 0.3717, 0.3643, 0.7423], ["O", 0.7335, 0.0284, 0.9567], ["Y", 0.0919, 0.8707, 0.8582], ["O", 0.9189, 0.5028, 0.5741], ["O", 0.0485, 0.674, 0.7241], ["Y", 0.0245, 0.4532, 0.7153], ["O", 0.308, 0.2981, 0.8684], ["O", 0.3854, 0.2201, 0.6291], ["O", 0.0258, 0.7103, 0.9591], ["O", 0.2268, 0.8101, 0.6029], ["Ta", 0.5429, 0.5514, 0.6565], ["O", 0.9207, 0.897, 0.8182], ["O", 0.7707, 0.7926, 0.479], ["O", 0.0484, 0.2282, 0.9587], ["Y", 0.3162, 0.6563, 0.841], ["Ta", 0.7263, 0.2851, 0.6855], ["O", 0.5755, 0.2709, 0.8624], ["Ta", 0.164, 0.3897, 0.8249], ["O", 0.1646, 0.9832, 0.5514], ["O", 0.8749, 0.3783, 0.9902], ["O", 0.564, 0.9793, 0.7051], ["O", 0.78, 0.8842, 0.6826], ["O", 0.189, 0.7716, 0.8069], ["Ta", 0.5896, 0.9077, 0.8425], ["O", 0.5142, 0.2151, 0.9557], ["O", 0.2514, 0.247, 0.7917], ["Y", 0.7499, 0.0032, 0.6212], ["O", 0.7203, 0.0429, 0.8421], ["Ta", 0.09, 0.6109, 0.915], ["O", 0.2373, 0.023, 0.9498], ["O", 0.1742, 0.5252, 0.8644], ["O", 0.8328, 0.3591, 0.7222], ["O", 0.2736, 0.2909, 0.47], ["Y", 0.6518, 0.2037, 0.7961], ["Ta", 0.8991, 0.0732, 0.8256], ["O", 0.802, 0.0891, 0.7629], ["O", 0.8361, 0.2518, 0.8286], ["O", 0.3639, 0.3773, 0.9848], ["O", 0.5908, 0.3048, 0.551], ["O", 0.4502, 0.4978, 0.6987], ["Ta", 0.5924, 0.1539, 0.5168], ["O", 0.4509, 0.4829, 0.475], ["Ta", 0.3615, 0.8203, 0.6391], ["O", 0.2221, 0.7501, 0.897], ["O", 0.7141, 0.5431, 0.9585], ["O", 0.1425, 0.0528, 0.6411], ["O", 0.0534, 0.4473, 0.7857], ["O", 0.0094, 0.9315, 0.719], ["Y", 0.8789, 0.6871, 0.598], ["O", 0.3092, 0.7919, 0.6926], ["O", 0.6786, 0.438, 0.658], ["O", 0.0234, 0.1062, 0.784], ["Y", 0.8382, 0.9147, 0.5245], ["O", 0.596, 0.2342, 0.7202], ["O", 0.8696, 0.6232, 0.6667], ["Y", 0.6502, 0.1494, 0.9151], ["O", 0.6883, 0.0536, 0.5501], ["O", 0.3749, 0.8793, 0.4466], ["Ta", 0.4527, 0.3785, 0.8476], ["O", 0.3606, 0.1797, 0.708], ["O", 0.4823, 0.5331, 0.8721], ["Ta", 0.947, 0.0934, 0.7273], ["O", 0.4204, 0.1549, 0.5421], ["O", 0.5101, 0.743, 0.9475], ["O", 0.8332, 0.1412, 0.6775], ["O", 0.4739, 0.4584, 0.6114], ["O", 0.0033, 0.0623, 0.8734], ["O", 0.706, 0.2183, 0.4765], ["O", 0.1368, 0.121, 0.449], ["Y", 0.1704, 0.7682, 0.5335], ["O", 0.4722, 0.6974, 0.6254], ["O", 0.2544, 0.0206, 0.8592], ["O", 0.4475, 0.8069, 0.8514]]}, "definitions": "The barrier for holes is the channel's valence edge less the insulator's, and that for electrons is the insulator's conduction edge less the channel's. By our own rule, the glass's valence edge passes over one filled level for every 20 anions, which in oxides usually puts it 0.2 to 0.7 eV under the highest, and with nitrogen can put it further. Its conduction edge passes over up to as many empty levels that are spread over fewer than ten atoms.", "run_times": ["r²SCAN and HSE06 on the channel's crystal in our DFT code (8 atoms): 26 s on 16 vCPUs (Intel Xeon).", "melt, quench and vibrations of the glass with PET-MAD, 6 runs (96 atoms): 1,339 to 1,531 s each on 4 vCPUs (AMD EPYC).", "r²SCAN relaxation of the glass in our DFT code, 6 runs (96 atoms): 94 to 526 s each on 16 vCPUs (AMD EPYC, Intel Xeon).", "levels of the glass in our DFT code, once with HSE06 and twice with dielectric-dependent PBE0, 6 runs (96 atoms): 187 to 313 s each on 16 vCPUs (AMD EPYC, Intel Xeon).", "melt and quench of the insulator on the channel with PET-MAD, 10 runs (212 atoms): 615 to 3,014 s each on 16 vCPUs (AMD EPYC, Intel Xeon).", "r²SCAN relaxation of the stack in our DFT code, 10 runs (212 atoms): 126 to 382 s each on 16 vCPUs (AMD EPYC, Intel Xeon)."]}